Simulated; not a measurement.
{"formula": "Li2MgPb", "space_group": "Fm-3m", "property": "Seebeck coefficient against doping and temperature", "of": {"carriers": "electrons"}, "method": {"name": "Boltzmann equation at a constant relaxation time, on HSE06's bands with spin–orbit coupling, as our own script fitted them to its levels and r²SCAN's", "program": "The DFT code and BoltzTraP2 26.3.1", "known_error": "In our tests on five undoped semimetals at 300 K, it had the wrong sign in two, and missed the measured coefficients by 8 to 79 μV/K, while it gave another, Fe₂VAl, a false gap of about 1 eV. In later tests with the DFT code on ScAs and WSi₂, whose bands overlap by over 1 eV, it had the right signs, and missed their small coefficients by up to 7 μV/K. Our only test on a doped crystal whose bands overlap by over 0.1 eV in r²SCAN was Cu₃SbSe₄, which is really a semiconductor, and there it missed measured coefficients by up to 370 μV/K."}, "notes": ["Each mass is that of one parabolic band with as many electrons and the same conductivity or Seebeck coefficient. Those are of the electrons alone, and count the undoped crystal's own among them.", "While one sign of carrier conducts, the coefficient depends on how the relaxation time changes with energy, and not on its length. The second set of values has scattering in proportion to the density of states, which in doped crystals missed measurements by more, nearly always falling short, and sometimes had the wrong sign. Among undoped semimetals it had the measured sign in CoSi, NbP, NbAs, TaAs and ScAs, but on r²SCAN's bands not in Fe₂VAl.", "Doping only moves the Fermi level in the static crystal's bands, which is crude at 10²¹ per cm³. Phonon drag and polarons are left out, and whether the crystal can be so doped or so heated isn't calculated.", "The remaining notes are on the crystal's structure and ground state.", "A real form can lie above another if it is made at high pressure or temperature. DFT can also misrank two forms, as r²SCAN puts rutile above anatase, and hcp Co above bcc."], "caution": "Some of these results are doubtful; see the notes after them.", "values": {"net_doping_per_cm3": [1e+18, 1e+19, 1e+20, 1e+21], "seebeck_coefficient_microvolt_per_K": {"300 K": [2, 2, 2, 1], "600 K": [3, 3, 3, 2], "900 K": [4, 4, 4, 2]}, "seebeck_coefficient_with_scattering_by_density_of_states_microvolt_per_K": {"300 K": [0, 0, 0, -5], "600 K": [-2, -2, -3, -7], "900 K": [-5, -5, -5, -8]}, "conductivity_over_relaxation_time_1e18_per_ohm_m_s": {"300 K": [490, 490, 490, 480], "600 K": [490, 490, 490, 480], "900 K": [490, 490, 490, 480]}, "undoped_seebeck_coefficient_microvolt_per_K": {"300 K": 2, "600 K": 3, "900 K": 4}, "undoped_seebeck_coefficient_with_scattering_by_density_of_states_microvolt_per_K": {"300 K": 0, "600 K": -2, "900 K": -5}, "undoped_conductivity_over_relaxation_time_1e18_per_ohm_m_s": {"300 K": 490, "600 K": 490, "900 K": 490}, "undoped_carriers_of_each_sign_per_cm3": {"300 K": 2.8e+21, "600 K": 2.8e+21, "900 K": 2.9e+21}, "fermi_level_above_the_conduction_band_bottom_eV": {"300 K": [1.68, 1.68, 1.69, 1.77], "600 K": [1.68, 1.68, 1.69, 1.77], "900 K": [1.68, 1.68, 1.69, 1.78]}, "conductivity_mass_in_electron_masses": {"300 K": [0.28, 0.28, 0.28, 0.29], "600 K": [0.28, 0.28, 0.28, 0.29], "900 K": [0.28, 0.28, 0.28, 0.29]}, "seebeck_mass_in_electron_masses": {"300 K": [0.51, 0.51, 0.52, 0.51], "600 K": [0.5, 0.5, 0.5, 0.5], "900 K": [0.49, 0.49, 0.49, 0.5]}, "overlap_of_these_bands_eV": 2.72}, "structure": {"cell": {"a": 6.766}, "sites": [["Li", "8c", 0.25, 0.25, 0.25], ["Mg", "4a", 0, 0, 0], ["Pb", "4b", 0.5, 0.5, 0.5]], "relaxed_in": "r²SCAN", "starting_structure": "a measured one from the Crystallography Open Database"}, "ground_state": {"method": "r²SCAN", "program": "dft", "energy_above_hull_meV_per_atom": 34, "magnetic_order": "none"}, "notes_on_the_results": {"notes": ["The bands are r²SCAN's, corrected by a fit to HSE06's own levels at 58 k-points. Near the edges the fit misses a point that is left out of it by about 1 meV, on average.", "The bands have an overlap of 2.72 eV, against an overlap of 2.46 eV in r²SCAN with spin–orbit coupling. A narrow gap or an overlap can change much with the method, and these results with it.", "Within 0.3 eV of their bottom, the conduction bands have minima at X (3 valleys). Valleys with a barrier of under 15 meV between them count as one.", "BoltzTraP2 interpolated the bands from 636 k-points that symmetry leaves distinct, and misses further points in and around the overlap by about 1 meV.", "If the real crystal has a gap, even HSE06 may leave it too narrow or closed, since the structure was relaxed without one, which can move the bonds that set it.", "The undoped crystal's own electrons and holes change the coefficient by 10 μV/K or more up to 10²¹ per cm³ at 300 K, up to 10²¹ at 600 K and up to 10²¹ at 900 K, and the second set's often at heavier doping and lower temperature too. Those values, of which some even have their sign reversed, hang on the overlap, and on giving electrons and holes the same relaxation time.", "The undoped values hang on the overlap, and the coefficient above all on the assumption that electrons and holes have the same relaxation time. At 600 and 900 K the two sets disagree even in its sign, so the bands alone don't settle it.", "No doping that was calculated gives the coefficient the carriers' own sign, so they have no power factor.", "The remaining notes are on the crystal's structure and ground state.", "The crystal lies 34 meV per atom above another structure of this formula, one built by analogy with a form of Li₂MgSi, in space group P-43m."]}, "run_times": {"this_property": ["r²SCAN+SOC single point with band energies, 5 runs (4 atoms, 9×9×9 k-mesh): from 7 s (bands at 6 k-points) to 22 s (bands at 44 k-points) on 4 vCPUs (Intel Xeon), summing to 61 s.", "r²SCAN+SOC single point with band energies, 3 runs (4 atoms, 9×9×9 k-mesh): from 7 s (bands at 152 k-points) to 12 s (bands at 252 k-points) on 16 vCPUs (Intel Xeon), summing to 27 s.", "Gaussian-process model of a hybrid's correction to the bands, 3 runs: 2 to 3 s each on 4 vCPUs (AMD EPYC), summing to 7 s.", "HSE06+SOC single point with band energies, 2 runs (4 atoms, 5×5×5 k-mesh, light settings): 15 s (bands at 20 k-points) and 48 s (bands at 28 k-points) on 16 vCPUs.", "BoltzTraP2, band interpolation and Boltzmann transport (4 atoms, 6 bands, 636 irreducible k-points): 34 s on 4 vCPUs (AMD EPYC).", "BoltzTraP2, band interpolation and search for valleys (4 atoms, 6 bands, 636 irreducible k-points): 30 s on 4 vCPUs (AMD EPYC).", "Together these used 33 vCPU-minutes."]}}